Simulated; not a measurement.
{"formula": "InAlAs2", "space_group": "I-42d", "property": "point defect", "of": {"defect": "As vacancy"}, "method": {"name": "HSE06 supercell at one k-point, with the atoms held where r²SCAN+rVV10 left them after a search in PBEsol, and corrected for its size", "program": "VASP 6.6.1, with our DFT code for the band gap and the permittivities, and pydefect 0.10.1 for the correction", "known_error": "Seven anion vacancies' levels were 0.5 eV from measured ones on average."}, "notes": ["Charges from +3 to −3 were calculated, in a supercell of 48 atoms whose images lie 11.0 Å apart. There, at one mean-value k-point, away from Γ, VASP relaxed 19 defect structures with PBEsol, and then, with r²SCAN+rVV10, the best at each charge that the defect held. A relaxation stops, often at its first step in the second functional, once it is predicted to gain under 4 meV more in the first or 8 meV in the second, and that gain is counted. One that runs out of steps may have up to 50 meV left. The size correction (after Kumagai and Oba) uses a static permittivity of 12.2 to 12.3 by axis.", "The remaining notes are on the crystal's structure and ground state.", "The gap in r²SCAN+rVV10 is typically 20 to 30% too narrow, by our tests."], "caution": "Some of these results are doubtful; see the notes after them.", "values": {"host_band_gap_eV": 1.64, "stable_charges": [3, 1, -1], "further_charges_may_be_stable": true, "transition_levels": [{"charges": "+3/+1", "above_valence_band_eV": 0.1, "below_conduction_band_eV": 1.54}, {"charges": "+1/-1", "above_valence_band_eV": 1.25, "below_conduction_band_eV": 0.39}]}, "structure": {"cell": {"a": 5.871, "c": 11.689}, "sites": [["In", "4a", 0, 0, 0], ["Al", "4b", 0, 0, 0.5], ["As", "8d", 0.2761, 0.25, 0.125]], "relaxed_in": "r²SCAN+rVV10", "starting_structure": "a calculated one from the Alexandria database"}, "ground_state": {"method": "r²SCAN+rVV10", "program": "our DFT code", "energy_above_hull_meV_per_atom": 0, "magnetic_order": "none"}, "notes_on_the_results": {"notes": ["VASP then ran HSE06 on seven of the defect's structures and on the perfect cell, with the atoms held. Those are the states that were stable in r²SCAN or might become so, and the hybrid hasn't tested any other charge. The valence-band top is the perfect cell's highest level, moved by r²SCAN's step from its k-point to the true top, and the gap of 1.6 eV is HSE06's by our DFT code.", "As the Fermi level rises through the gap, the defect's charge goes from +3 to +1, then −1. (+3/+1) lies 0.10 eV above the valence-band top and 1.54 eV below the conduction-band bottom. It takes more than one electron at once (negative U), and there the charge +2 lies 0.24 eV higher. (+1/−1) lies 1.25 eV above the valence-band top and 0.39 eV below the conduction-band bottom. It takes more than one electron at once, but there the charge 0 lies 0.05 eV higher, so near that a negative U isn't shown.", "Counting from the valence-band top, the study from r²SCAN+rVV10's energies, in the same gap, has (+1/−1) at 1.15 eV.", "At a charge of +3, its 2 nearest Al (at first 2.45 Å away) move about 0.55 Å outwards, and its 2 nearest In (at first 2.63 Å away) move about 0.5 Å outwards. At a charge of +1, its 2 nearest Al (at first 2.45 Å away) move about 0.4 Å outwards, and its 2 nearest In (at first 2.63 Å away) move about 0.45 Å inwards. At a charge of −1, its 2 nearest Al (at first 2.45 Å away) move about 0.4 Å inwards, and its 2 nearest In (at first 2.63 Å away) move about 0.35 Å inwards.", "That near the valence-band top, and at so high a charge, (+3/+1) may not lie in the gap at all, given the error of the correction for the cell's size.", "The remaining notes are on the crystal's structure and ground state.", "An estimate puts this formula's other structure higher. It rests on a stored DFT result in our DFT code's r²SCAN, shifted by a fit to the scale of our DFT code's r²SCAN+rVV10. Only the shift depends on a structure that a learned potential relaxed."]}, "run_times": {"this_property": ["Our DFT code, r²SCAN single point, 2 runs (8 atoms): 7 s (75 k-points) and 9 s (200 k-points) on 4 vCPUs (AMD EPYC).", "Our DFT code, r²SCAN single point with band energies, 3 runs (8 atoms): from 5 s (5×5×5 k-mesh, bands at 4 k-points) to 12 s (75 k-points, bands at 49 k-points) on 4 vCPUs (AMD EPYC), summing to 26 s.", "Our DFT code, HSE06 single point with band energies (8 atoms, 75 k-points, bands at 3 k-points): 39 s on 16 vCPUs (AMD EPYC).", "Our DFT code, r²SCAN DFPT Γ-point phonons, permittivity and Born charges with their ground state (8 atoms, 147 k-points, 8×8×8 k-mesh for the density and further k-points of its own for the field's response): 49 s on 16 vCPUs (AMD EPYC).", "pydefect, finite-size charge corrections, 28 runs: 2 s each on 4 vCPUs, summing to 56 s.", "Its runs, timed or not, include those on the perfect crystal, and the semilocal search for the defect's structures."]}}